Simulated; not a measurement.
{"formula": "LaFeSi", "space_group": "Pnma", "property": "relaxed structure and formation energy", "method": {"name": "r²SCAN", "program": "dft", "known_error": "On magnetic metals in our tests, it missed measured formation enthalpies by 0.08 eV per atom and volumes by 2% on average. Its competing phases and elements may have used any of our builds. Put on one zero, their energies agreed within 0.13 meV per atom in nine of ten, but about one magnetic run in fifty ended in another state."}, "notes": ["The hull is built from a list of measured and predicted phases of these elements, in the same method. Most of those were relaxed by a learned potential and then loosely by DFT, which in a few left the potential's cell as it was.", "In our tests the cohesive energies of 22 transition metals missed by 0.4 eV per atom on average, and a compound carries its elements' errors in proportion.", "The states at the Fermi level are averaged over about 0.1 eV.", "The formation energy is relative to double hcp La, ferromagnetic bcc Fe and diamond Si.", "r²SCAN puts the magnetic metals Cr, Fe and Co too low in energy beside many of their compounds, so one that has been made can seem unstable, most of all where that element is among its competing phases. In our tests, the formation energies of CoSb, Co₂P, Zr₂Co, HfCo₂, FeGe, FeSi and Cr₃Si lay about 0.1 to 0.2 eV per atom above measured ones, but those of Pt's alloys with Cr or Fe (CrPt₃, FePt, FePt₃ and Fe₃Pt) lay about as far below.", "r²SCAN can give a metal moments that are too large, or that the real one lacks, and can choose the wrong order."], "caution": "Some of these results are doubtful; see the notes after them.", "values": {"formation_energy_eV_per_atom": -0.387, "energy_above_hull_meV_per_atom": 152, "cohesive_energy_eV_per_atom": 4.81, "band_gap_eV": 0.0, "states_at_fermi_level_per_eV_per_atom": 0.53, "unenhanced_sommerfeld_coefficient_mJ_per_K2_per_mol_of_atoms": 1.25, "density_g_per_cm3": 6.3, "volume_Å3_per_atom": 19.57, "magnetic_order": "antiferromagnetic", "kind_of_order_is_decided_in_this_method": true, "net_moment_μB_per_formula_unit": 0.0, "dimensions_of_bonding": 3, "is_polar": false, "nearest_neighbours_Å": {"Fe–Si": 2.51, "La–Fe": 2.98}, "neighbours": {"La": "4 Fe (2 at 2.98, 1 at 3.01 and 1 at 3.04 Å), 6 Si at 3.11 to 3.24 Å and 4 La (2 at 3.36 and 2 at 3.90 Å) [2 more Fe at 3.69 Å]", "Fe": "4 Si (1 at 2.51, 1 at 2.55 and 2 at 2.59 Å) and 4 La (2 at 2.98, 1 at 3.01 and 1 at 3.04 Å)", "Si": "4 Fe (1 at 2.51, 1 at 2.55 and 2 at 2.59 Å) and 6 La at 3.11 to 3.24 Å"}, "shortest_distances_of_other_pairs_Å": {"Fe–Fe": 3.31, "Si–Si": 3.87}, "lowest_mixture_of_other_formulas": [{"formula": "LaSi", "space_group": "Cmcm", "share_of_atoms": 0.667, "formation_energy_eV_per_atom": -0.809, "structure_is_from": "the Materials Project"}, {"formula": "Fe", "share_of_atoms": 0.333}], "energy_above_that_mixture_meV_per_atom": 152}, "structure": {"cell": {"a": 7.548, "b": 4.495, "c": 6.92}, "sites": [["La", "4c", 0.0228, 0.25, 0.1785], ["Fe", "4c", 0.3533, 0.25, 0.9271], ["Si", "4c", 0.1836, 0.25, 0.6079]], "relaxed_in": "r²SCAN", "before_relaxation": {"source": "a guess, made by putting other elements into a known structure and scaling its cell", "space_group": "Pnma", "cell": {"a": 7.103, "b": 4.407, "c": 7.243}, "sites": [["La", "4c", 0.0126, 0.25, 0.1913], ["Fe", "4c", 0.3465, 0.25, 0.9378], ["Si", "4c", 0.2008, 0.25, 0.6077]]}}, "notes_on_the_results": {"notes": ["DFT reaches this structure both by itself and after a learned potential has taken the relaxation's first steps. No distortion of lower symmetry was looked for, except any that an order of spins or orbitals brings, so the crystal may be unstable against one.", "Another structure of this formula, one from the Materials Project in space group P4/nmm, lies 87 meV per atom below the crystal. That structure has a formation energy of −0.474 eV per atom and 20.7 Å³ per atom, and is listed with 6 atoms in its primitive cell. On its own mesh of k-points, that structure's gap is zero in r²SCAN. The Materials Project or the COD lists a sample in that space group.", "In its magnetic order, a distortion shifts atoms by up to 0.01 Å, which is averaged out in the structure that is given."]}, "run_times": {"relaxation_and_ground_state": ["The learned potential PET-OMat, first guess at the structure, which DFT may not use (12 atoms): 10 s on 4 vCPUs (Intel Xeon).", "r²SCAN single point, 3 runs (12 atoms): from 15 s (180 k-points, light settings) to 26 s (54 k-points, spin-polarised) on 4 vCPUs (Intel Xeon), summing to 62 s.", "r²SCAN single point, 17 runs (spin-polarised): from 8 s (12 atoms, 192 k-points, light settings) to 48 s (24 atoms, 192 k-points) on 16 vCPUs, summing to 5.9 min.", "r²SCAN relaxation, 6 runs (spin-polarised): from 7 s (12 atoms, 60 k-points, 2 steps) to 62 s (24 atoms, 105 k-points, 7 steps) on 16 vCPUs (AMD EPYC), summing to 2.8 min.", "r²SCAN single point with band energies (24 atoms, 192 k-points, bands at 180 k-points, spin-polarised): 2.5 min on 16 vCPUs (Intel Xeon).", "Together these used 3.1 vCPU-hours."]}}